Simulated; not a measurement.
{"formula": "Ba3Al2Se6", "space_group": "C2/c", "property": "electric field gradients and quadrupole couplings", "method": {"name": "r²SCAN+rVV10", "program": "dft", "known_error": "In our tests on 74 crystals, 83 quadrupole couplings of various elements lay typically 10% from the measured ones, and within 25% four times in five, though small ones can be far off."}, "notes": ["The gradients are for atoms at rest. Vzz is the tensor's principal value of largest size. A coupling is the size of eQVzz/h, for the isotope's tabulated quadrupole moment Q (Stone, IAEA, INDC(NDS)-0833, 2021). A site's number counts its element's sites in the structure's order.", "The remaining notes are on the crystal's structure and ground state.", "The gap in r²SCAN+rVV10 is typically 20 to 30% too narrow, by our tests."], "caution": "Some of these results are doubtful; see the notes after them.", "structure": {"cell": {"a": 9.422, "b": 14.949, "c": 9.388, "beta": 91.79}, "sites": [["Ba", "4e", 0, 0.0354, 0.25], ["Ba", "8f", 0.0956, 0.3616, 0.0123], ["Al", "8f", 0.1837, 0.1639, 0.5652], ["Se", "8f", 0.0628, 0.1418, 0.9575], ["Se", "8f", 0.1805, 0.4533, 0.3335], ["Se", "8f", 0.2243, 0.3083, 0.6718]], "relaxed_in": "r²SCAN+rVV10", "starting_structure": "a guess, made by putting other elements into another crystal's structure, and relaxing or resizing it with learned potentials"}, "values": {"sites": {"Ba1": {"Vzz_1e21_V_per_m2": 7.54, "asymmetry": 0.81, "isotope": "137Ba", "quadrupole_coupling_size_MHz": 43.0, "highest_NQR_line_MHz": 23.7}, "Ba2": {"Vzz_1e21_V_per_m2": 6.73, "asymmetry": 0.28, "isotope": "137Ba", "quadrupole_coupling_size_MHz": 38.4, "highest_NQR_line_MHz": 19.4}, "Al": {"Vzz_1e21_V_per_m2": 1.52, "asymmetry": 0.95, "Vzz_axis": "at 79° to its shortest bond (to Se)", "isotope": "27Al", "quadrupole_coupling_size_MHz": 5.4, "highest_NQR_line_MHz": 1.44}, "Se1": {"Vzz_1e21_V_per_m2": 13.6, "asymmetry": 0.46}, "Se2": {"Vzz_1e21_V_per_m2": 13.0, "asymmetry": 0.08}, "Se3": {"Vzz_1e21_V_per_m2": -11.2, "asymmetry": 0.1}}}, "ground_state": {"method": "r²SCAN+rVV10", "program": "dft", "energy_above_hull_meV_per_atom": 7, "magnetic_order": "none"}, "notes_on_the_results": {"notes": ["By Löwdin's projections, Al's p orbital along the axis of Vzz holds 0.55 electrons, and the two across it 0.59 each on average. These counts move charge from anions to cations, so they compare only between sites with like neighbours, and to about 0.03 electron. In our tests an imbalance of under 0.2 electron followed the gradient poorly.", "Where the asymmetry is near 1, Vzz's sign and axis say little."]}, "run_times": {"this_property": ["r²SCAN+rVV10 single point with electric field gradients (22 atoms, 63 k-points): 23 s on 16 vCPUs (AMD EPYC).", "r²SCAN+rVV10 single point (22 atoms, 63 k-points): 24 s on 16 vCPUs (AMD EPYC).", "Together these used 13 vCPU-minutes."]}}